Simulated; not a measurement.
{"formula": "ZrSnSe4", "space_group": "Pmn2_1", "property": "band gap", "method": {"name": "HSE06, without phonons or spin–orbit coupling, but for the values that name the coupling", "program": "dft", "known_error": "In our tests on 27 semiconductors to which it gave under 1 eV, HSE06 missed the measured gap by 0.2 eV on average."}, "notes": ["HSE06's band edges were sought on its k-mesh, at points where the ground state's bands lie at or near their edges, and where its own levels pointed to a narrower gap. So a place that symmetry doesn't fix is usually taken from those bands, and is only rough.", "The change that spin–orbit coupling makes to the gap is from HSE06 made self-consistent with it.", "In our tests on 16 gaps under 4 eV, HSE06 with the coupling was 0.2 eV narrower than measured on average, and it can be 1 eV narrower in an ionic crystal.", "Coordinates of k are in the reciprocal axes of the conventional cell."], "caution": "Some of these results are doubtful; see the notes after them.", "values": {"band_gap_eV": 0.13, "gap_type": "indirect", "valence_top_at": "Γ", "conduction_bottom_at": "near k = (0.47, 0.5, 0.03)", "least_direct_gap_eV": 0.59, "least_direct_gap_at": "Γ", "band_gap_with_spin_orbit_eV": 0.0}, "structure": {"cell": {"a": 3.797, "b": 6.685, "c": 12.459}, "sites": [["Zr", "2a", 0, 0.081, 0], ["Sn", "2a", 0, 0.4225, 0.5038], ["Se", "2a", 0, 0.0819, 0.3758], ["Se", "2a", 0, 0.4177, 0.8761], ["Se", "2a", 0, 0.7443, 0.1283], ["Se", "2a", 0, 0.7622, 0.6282]], "relaxed_in": "r²SCAN+rVV10", "starting_structure": "a calculated one from the Open Quantum Materials Database"}, "ground_state": {"method": "r²SCAN+rVV10", "program": "dft", "energy_above_hull_meV_per_atom": 65, "band_gap_eV": 0.0, "band_gap_with_spin_orbit_eV": 0.0, "magnetic_order": "none"}, "notes_on_the_results": {"notes": ["With the coupling, any gap is under 0.05 eV.", "The remaining notes are on the crystal's structure and ground state.", "The crystal's relaxation moved far from the starting structure.", "The ground state's bands, in r²SCAN+rVV10, touch or overlap only slightly, and that functional can close a real gap."]}, "run_times": {"this_property": ["HSE06 single point with band energies, 6 runs (12 atoms): from 21 s (30 k-points, bands at 6 k-points) to 64 s (18 k-points, bands at 5 k-points) on 16 vCPUs, summing to 5.0 min.", "HSE06+SOC single point with band energies (12 atoms, 30 k-points, bands at 2 k-points): 6.3 min on 16 vCPUs (Intel Xeon).", "Together these used 3.0 vCPU-hours."]}}